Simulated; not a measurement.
{"formula": "La2Mo2O7", "space_group": "I4_1/a", "property": "orbital make-up of the electronic states", "method": {"name": "r²SCAN+U (U = 2.7 eV on Mo), with Löwdin's projections of the states", "program": "our DFT code", "known_error": "In our tests on eleven compounds of Cr to Ni, VASP's U, which acts on other orbitals than our DFT code's, gave the d states 1 to 9 points more of the valence edge, in one made the lowest empty state another band's, and moved the d states' centre up by up to 0.4 eV and the anion's p down by up to 0.6 in the five where those were compared, while another choice of orbitals often changes a share by 10 to 60% of itself."}, "notes": ["Our DFT code projects the states on free atoms' orbitals, made orthogonal by Löwdin's method, and our own script averages over energy, so counts and shares are approximate.", "A shell's centre is the mean energy of the middle 80% of its filled states, over all its element's atoms, and its marks are the means around their 10% and 90% points. Its count includes its share of the bonds, so a formally empty shell has one too.", "What a shell has below the lowest energy that is counted, as in the 2s bands of N, O and F, is left out, so its count can be short.", "Energies are from the valence-band top, and states are counted down to −12 eV. A shell may have gaps between its marks, so its centre is a mean and needn't be a level. Weight in a distant band can pull a mark far out, and the centre too.", "The U lowers the filled states of the shell that it acts on and raises the empty ones, so these figures depend on its size.", "The shares of the highest filled and the lowest empty state are means over any states that are degenerate with them. Those within 0.3 eV can differ, since a flatter band nearby can outweigh that state.", "The rest of the states lies in shells that aren't named, such as most elements' outer s, or in no orbital, as between the atoms. Most metals' empty p shells aren't projected on, so their neighbours' counts and shares take in part of that weight.", "The d shell of La is wide enough to take in part of the neighbours' states, so its weight in the filled states can be too high.", "The f shell of La is empty in the free atom, so its count is mixed in from other states, and its weight in the filled states depends much on the projection.", "The remaining notes are on the crystal's structure and ground state.", "The gap in r²SCAN+U may be too narrow, but a U on Mo or W can also open a gap in a crystal that is really a metal.", "r²SCAN+U can choose the wrong magnetic order, or give one to a crystal that really has none.", "With a U, an order of the d orbitals can distort a crystal far more than it really does."], "caution": "The crystal's structure or ground state is in some doubt; see the notes after the results.", "structure": {"origin_choice": 2, "cell": {"a": 7.515, "c": 10.624}, "sites": [["La", "8c", 0, 0, 0], ["Mo", "8d", 0, 0, 0.5], ["O", "4a", 0, 0.25, 0.125], ["O", "8e", 0, 0.25, 0.4219], ["O", "16f", 0.204, 0.0441, 0.6319]], "relaxed_in": "r²SCAN+U (U = 2.7 eV on Mo)", "starting_structure": "a calculated one from the Alexandria database"}, "values": {"filled_shells": {"La 5d": {"electrons_per_atom": 1.1, "centre_eV": -4.4, "lower_mark_eV": -5.7, "upper_mark_eV": -2.7}, "La 4f": {"electrons_per_atom": 0.2, "centre_eV": -3.35, "lower_mark_eV": -4.9, "upper_mark_eV": -2.2}, "Mo 4d": {"electrons_per_atom": 3.7, "centre_eV": -3.84, "lower_mark_eV": -6.3, "upper_mark_eV": -0.5}, "O 2p": {"electrons_per_atom": 4.8, "centre_eV": -3.89, "lower_mark_eV": -5.8, "upper_mark_eV": -2.3}}, "shares_within_0.3_eV_of_the_valence_band_top_percent": {"Mo 4d": 53, "O 2p": 41, "La 5d": 2, "La 4f": 1, "the rest": 3}, "shares_within_0.3_eV_of_the_conduction_band_bottom_percent": {"Mo 4d": 74, "O 2p": 21, "La 5d": 1, "La 4f": 1, "the rest": 2}, "shares_of_the_highest_filled_state_percent": {"Mo 4d": 50, "O 2p": 44, "La 5d": 2, "La 4f": 1, "the rest": 4}, "shares_of_the_lowest_empty_state_percent": {"Mo 4d": 78, "O 2p": 18, "La 5d": 2, "the rest": 1}, "other_spins_edge_below_the_valence_band_top_eV": 2.18, "other_spins_edge_above_the_conduction_band_bottom_eV": 1.34, "top_and_bottom_have_opposite_spins": false}, "ground_state": {"method": "r²SCAN+U", "program": "our DFT code", "energy_above_hull_meV_per_atom": 0, "magnetic_order": "ferromagnetic"}, "notes_on_the_results": {"notes": ["The remaining notes are on the crystal's structure and ground state.", "The crystal's relaxation began in space group Fd-3m with 22 atoms in the primitive cell, and didn't keep that symmetry.", "The gap depends on the magnetic order: on the k-points of the final runs in r²SCAN+U, an order with opposed spins at +16.7 meV per Mo has a gap about 0.3 eV wider than the given order's.", "The electrons with a U may settle in several states, and this is the lowest that a search found in this cell."]}, "run_times": {"this_property": ["Our DFT code, r²SCAN+U single point with density of states (22 atoms, 6×6×6 k-mesh, 11×11×11 k-mesh for the density of states, spin-polarised): 73 s on 16 vCPUs (AMD EPYC)."]}}